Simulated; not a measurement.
{"formula": "K3Nd2TmSe6", "space_group": "C2/m", "property": "effective masses", "method": {"name": "r²SCAN+rVV10 without spin–orbit coupling or phonons, as the bare bands' conductivity masses, averaged over each edge's carriers at 300 K", "program": "Our DFT code and BoltzTraP2 26.3.1", "known_error": "We have no test with 4f electrons in the core, and in our tests against HSE06 with spin–orbit coupling, r²SCAN's mean masses were 8% off for the electrons of 12 semiconductors and 13% off for the holes of nine, which were mostly too light."}, "notes": ["A carrier's mass is the harmonic mean over directions.", "The distance to the next band is the least at one k-point, among the states within 0.1 eV of the edge.", "Real 4f levels, which are left out, can lie within the gap, and then take the place of a band edge.", "Coordinates of k are in the reciprocal axes of the conventional cell.", "The remaining notes are on the crystal's structure and ground state.", "Nd and Tm are calculated as trivalent, with their 4f electrons held in the core, so those moments and levels are left out. Their PAW files are pslibrary's, regenerated with an added f projector that was set by agreement with VASP.", "Tm's empty 4f level may really lie below the conduction band, and narrow the gap.", "The gap in r²SCAN+rVV10 is usually too narrow, unless a real 4f level lies inside it."], "values": {"electron_mass_mₑ": 0.54, "electron_masses_by_direction_mₑ": {"along b": 0.48, "along a": 0.48, "normal to the ab plane": 0.73}, "electron_density_of_states_mass_mₑ": 1.4, "effective_density_of_conduction_states_at_300_K_per_cm3": 4e+19, "conduction_bottom_at": "zone-boundary point k = (0, 1, 0)", "distance_to_the_next_conduction_band_eV": 0.28, "hole_mass_mₑ": 0.73, "hole_masses_by_direction_mₑ": {"along a": 0.53, "along b": 0.53, "normal to the ab plane": 2.8}, "hole_density_of_states_mass_mₑ": 1.3, "effective_density_of_valence_states_at_300_K_per_cm3": 3.9e+19, "valence_top_at": "Γ", "distance_to_the_next_valence_band_eV": 0.0}, "structure": {"cell": {"a": 7.356, "b": 12.743, "c": 7.951, "beta": 107.98}, "sites": [["K", "2a", 0, 0, 0], ["K", "4g", 0, 0.331, 0], ["Nd", "4h", 0, 0.1663, 0.5], ["Tm", "2d", 0, 0.5, 0.5], ["Se", "4i", 0.2487, 0, 0.7114], ["Se", "8j", 0.2312, 0.339, 0.7108]], "relaxed_in": "r²SCAN+rVV10", "starting_structure": "a calculated one from the Alexandria database"}, "ground_state": {"method": "r²SCAN+rVV10", "program": "our DFT code", "energy_above_hull_meV_per_atom": 6, "magnetic_order_without_4f_moments": "none"}, "notes_on_the_results": {"notes": ["Two bands meet at the valence top, to within 5 meV."]}, "run_times": {"this_property": ["Our DFT code, r²SCAN+rVV10 single point with band energies, 6 runs (12 atoms, 3×3×3 k-mesh): from 15 s (bands at 53 k-points) to 40 s (bands at 320 k-points) on 16 vCPUs (Intel Xeon), summing to 2.5 min.", "BoltzTraP2, band interpolation and Boltzmann transport (12 atoms, 6 bands, 767 irreducible k-points): 31 s on 4 vCPUs (Intel Xeon).", "Together these used 42 vCPU-minutes."]}}